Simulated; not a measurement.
{"what": "The passage of one Na atom through monolayer 1H-MoS₂ with two S vacancies, one in each face and as close as they can be, at 6% biaxial tension.", "series": ["Metals through monolayer 1H-MoS₂ with two S vacancies, one in each face and as close as they can be, at 6% biaxial tension (the metal changes)", "Na through monolayer 1H-MoS₂ with two S vacancies, one in each face and as close as they can be, under biaxial tension (the strain changes)"], "method": "Plane-wave PAW DFT in our DFT code, with a smooth cutoff about 450 eV, Gaussian smearing of 0.01 eV, a dipole correction and a search for lower electronic states at each minimum and top. Structures, and every value that names no other method, are from r²SCAN+rVV10 on Γ alone, at its own lattice constant. The values of HSE06+rVV10, rev-vdW-DF2, RPBE are single points at those structures, and not their own minima or saddles. HSE06's rVV10 has our DFT code's own fitted damping. RPBE has no dispersion. Each value under energies includes the change that r²SCAN+rVV10 gave on a Γ-centred 3×3 k-mesh. The periodic cell is neutral, with one guest, and the sheet free-standing, with no substrate, metal film or field. Energies are static, with no zero-point or thermal terms, and with collinear spin and no spin–orbit coupling.", "search": "The learned potential PET-MAD-S 1.6 proposed the structures: it dropped the atom on up to ten spots of each face (or of one, where they're alike) and put it at 16 random places in the sheet, all within 2.5 Å of the defect's middle, and relaxed 9 ways through, of which 2 had their minima relaxed in DFT. The minima and tops given here were then relaxed in r²SCAN+rVV10, with every atom free and the cell fixed, the tops by a climbing elastic band. The atom was also dropped into the widest channel in r²SCAN+rVV10 itself. The path is the lowest over all those hops, which may be joined through copies by symmetry. Hops that looked far lower than the highest weren't climbed. No path was tried on which the atom stays behind in place of one of the sheet's, so a lower route may exist.", "lab_check": "The barriers are unchecked, as we found no measured one for a metal's passage through a known opening. Against related measurements, mostly on supported sheets or bulk crystals, r²SCAN+rVV10 missed two of our marks. Taking a top under the free atom's energy plus 0.3 eV as passable, it gave 4 of 5 reported outcomes (3 of them inferred with DFT's help), but not the only one that was blocked, Au at bilayer silica. For K on graphene it gave a binding 46% (0.46 eV) stronger, and a height just over 7% lower, than those on graphite, against marks of 25% and 7%. It met our marks on 6 bond lengths in graphene's holes (1.2% off on average; 4 are EXAFS fits of N-doped carbon powders) and on adatoms' sites and magnetism (5 of 6 right, but not Co's site).", "known_errors": "The search can miss a lower path or minimum. A second one, with other random starts and twice the effort, moved 5 of 58 random cases' barriers by over 0.1 eV: one down by 0.4 eV (53%), and four up by 8 to 14%. Another learned potential led DFT to a barrier over 0.1 eV lower in 2 of 27 (by 4 to 5%), and to such a deeper minimum in 1 of 28 (by 7% of its binding). Cells about twice as large moved 10 barriers by 0.05 eV on average (1.5% of their mean, but 45% of the smallest), and their binding energies by up to 7%, though the cases that depend most on the k-mesh weren't among them. In 4 cases VASP, on the same structures, differed by up to 0.02 eV in the barrier (at most 8%) and up to 0.13 eV in the binding energy (29% of that one).", "definitions": "A minimum counts if the guest has pulled none of the sheet's atoms from its place and lies within 3.3 Å of the defect's axis, or else only where no other was found. A landing is the lowest such one that an atom dropped from that side relaxed into, which can lie within the sheet, or at which the proposed paths stopped at over 2.1 Å from the middle on that side, if the way from there has the same top. A barrier is the path's top over that landing, so it leaves out the energy to get away again afterwards. The binding energy is the free atom's and the empty sheet's, less that of the deepest minimum that counts, which needn't lie on the path. A height is over the sheet's middle plane, as that lies about the atom. The solid metal is bcc Na.", "empty_sheet": {"cell": "Mo27S52", "unstrained_lattice_constant_A": 3.172, "faces_are_alike": true, "widest_straight_channel_radius_to_the_nuclei_A": 1.88, "cell_moment_muB": {"r²SCAN+rVV10": 0.0, "HSE06+rVV10": 0.0, "rev-vdW-DF2": 0.0, "RPBE": 0.0}, "highest_filled_and_lowest_empty_level_from_the_upper_vacuum_eV": {"r²SCAN+rVV10": [-5.77, -5.45], "HSE06+rVV10": [-6.1, -5.48]}, "about": "This is the lowest form that was found from starts near the plain cut. One whose atoms have hopped to other sites could be lower.", "largest_move_as_the_opening_relaxed_A": 0.12}, "free_atom_moment_muB": {"r²SCAN+rVV10": 1.0, "HSE06+rVV10": 1.0, "rev-vdW-DF2": 1.0, "RPBE": 1.0}, "outcome": "The highest hop stays outside the sheet, on one face, so the crossing itself is easier than the barrier.", "energies": {"barrier_from_above_eV": {"r²SCAN+rVV10": 1.05, "HSE06+rVV10": 0.33, "rev-vdW-DF2": 1.65, "RPBE": 1.62}, "binding_energy_eV": {"r²SCAN+rVV10": 2.92, "HSE06+rVV10": 3.21, "rev-vdW-DF2": 2.44, "RPBE": 2.21}, "top_over_the_free_atom_eV": {"r²SCAN+rVV10": -1.88, "HSE06+rVV10": -2.88, "rev-vdW-DF2": -0.79, "RPBE": -0.59}, "deepest_minimum_over_the_solid_metal_eV": {"r²SCAN+rVV10": -1.79}, "top_over_the_solid_metal_eV": {"r²SCAN+rVV10": -0.74}, "deepest_minimum_over_an_adatom_on_the_perfect_sheet_eV": {"r²SCAN+rVV10": -0.5, "HSE06+rVV10": -0.65, "rev-vdW-DF2": -0.4, "RPBE": -0.48}, "top_over_an_adatom_on_the_perfect_sheet_eV": {"r²SCAN+rVV10": 0.54, "HSE06+rVV10": -0.32, "rev-vdW-DF2": 1.24, "RPBE": 1.14}}, "agreement": {"barrier_from_above": "The 4 functionals span 1.32 eV (126% of r²SCAN+rVV10's value), and agree on the sign.", "binding_energy": "The 4 functionals span 1.00 eV (34% of r²SCAN+rVV10's value), and agree on the sign.", "top_over_the_free_atom": "The 4 functionals span 2.29 eV (122% of r²SCAN+rVV10's value), and agree on the sign."}, "rates": {"about": "log₁₀ of the passages a second of an atom at the upper landing, by Arrhenius's law with an assumed, and not calculated, attempt frequency of 10¹³ per second. It leaves out getting away on the far side, and the atom's leaving by easier ways.", "at_100_C": {"r²SCAN+rVV10": -1.2, "HSE06+rVV10": 8.5, "rev-vdW-DF2": -9.3, "RPBE": -8.9, "spread_in_decades": 17.8}, "at_400_C": {"r²SCAN+rVV10": 5.1, "HSE06+rVV10": 10.5, "rev-vdW-DF2": 0.6, "RPBE": 0.9, "spread_in_decades": 9.9}}, "landing_from_above": {"height_A": 2.75, "nearest_neighbours_A": {"S": [3.06, 3.06], "Mo": [3.29, 3.29]}, "guest_hirshfeld_moment_muB": 0.01, "guest_bader_charge_e": 0.89, "largest_move_of_a_sheet_atom_A": 0.12, "cell_moment_muB": {"r²SCAN+rVV10": 1.0, "HSE06+rVV10": 1.0, "rev-vdW-DF2": 1.0, "RPBE": 1.0}, "highest_filled_and_lowest_empty_level_from_the_upper_vacuum_eV": {"r²SCAN+rVV10": [-5.33, -4.86], "HSE06+rVV10": [-5.67, -4.83]}}, "top_of_the_path": {"height_A": 2.33, "nearest_neighbours_A": {"S": [3.0, 3.0], "Mo": [3.37, 3.53, 3.55]}, "guest_hirshfeld_moment_muB": 0.01, "guest_bader_charge_e": 0.88, "largest_move_of_a_sheet_atom_A": 1.1, "cell_moment_muB": {"r²SCAN+rVV10": 1.0, "HSE06+rVV10": 1.0, "rev-vdW-DF2": 1.0, "RPBE": 1.0}, "highest_filled_and_lowest_empty_level_from_the_upper_vacuum_eV": {"r²SCAN+rVV10": [-5.53, -5.4], "HSE06+rVV10": [-5.84, -5.26]}, "energy_of_bending_the_sheet_alone_eV": 1.15}, "path": {"about": "From above to below, in r²SCAN+rVV10, without the finer mesh. Energies count from the landing from above, and the images' include the smearing's entropy.", "steps": [{"minimum_eV": 0.0, "height_A": 2.75, "nearest_neighbours_A": {"S": [3.06, 3.06], "Mo": [3.29, 3.29]}}, {"hop": "climbed", "top_eV": 0.99, "images_height_A": [2.75, 2.74, 2.61, 2.45, 2.35, 2.33, 2.29, 2.15], "images_eV": [0.0, 0.01, 0.07, 0.25, 0.51, 0.99, 0.69, 0.54], "images_cell_moment_muB": [1.0, 1.0, 1.0, 1.0, 1.0, 1.0, 1.0, 1.0]}, {"minimum_eV": 0.54, "height_A": 2.15, "nearest_neighbours_A": {"S": [2.98, 3.09], "Mo": [3.48, 3.49, 3.55]}}, {"hop": "climbed", "top_eV": 0.98, "images_height_A": [2.15, 2.34, 2.51, 2.34, 2.18, 1.89], "images_eV": [0.54, 0.61, 0.62, 0.98, 0.44, 0.42], "images_cell_moment_muB": [1.0, 1.0, 1.0, 1.0, 3.0, 3.0]}, {"minimum_eV": 0.42, "height_A": 1.89, "nearest_neighbours_A": {"S": [2.93, 2.94]}}, {"hop": "climbed", "top_eV": 0.65, "images_height_A": [1.89, 1.3, 0.59, -0.0, -0.6, -1.3, -1.89], "images_eV": [0.42, 0.48, 0.61, 0.65, 0.61, 0.48, 0.42], "images_cell_moment_muB": [3.0, 3.0, 3.0, 3.0, 3.0, 3.0, 3.0]}, {"minimum_eV": 0.42, "height_A": -1.89, "nearest_neighbours_A": {"S": [2.93, 2.94]}}, {"hop": "a copy of another by symmetry", "top_eV": 0.98, "images_height_A": [-1.89, -2.18, -2.34, -2.51, -2.34, -2.15], "images_eV": [0.42, 0.44, 0.98, 0.62, 0.61, 0.54], "images_cell_moment_muB": [3.0, 3.0, 1.0, 1.0, 1.0, 1.0]}, {"minimum_eV": 0.54, "height_A": -2.15, "nearest_neighbours_A": {"S": [2.98, 3.09], "Mo": [3.48, 3.49, 3.55]}}, {"hop": "climbed", "top_eV": 0.99, "images_height_A": [-2.15, -2.3, -2.33, -2.39, -2.55, -2.72, -2.75], "images_eV": [0.54, 0.89, 0.99, 0.36, 0.12, 0.01, 0.0], "images_cell_moment_muB": [1.0, 1.0, 1.0, 1.0, 1.0, 1.0, 1.0]}, {"minimum_eV": 0.0, "height_A": -2.75, "nearest_neighbours_A": {"S": [3.06, 3.06], "Mo": [3.29, 3.29]}}], "crosses_this_far_from_the_axis_A": 0.9, "higher_paths_tops_eV": [1.4]}, "structures": {"about": "Cartesian positions in Å, from r²SCAN+rVV10, of the guest and of 24 of the sheet's atoms about its way.", "cell": [[15.132, 8.737, 0.0], [-15.132, 8.737, 0.0], [0.0, 0.0, 17.0]], "empty": ["Mo 3.30 -1.90 0.00", "Mo 1.60 0.91 0.00", "S 3.27 0.02 1.50", "S 3.27 0.02 -1.50", "Mo 5.02 0.98 0.00", "Mo -1.61 0.93 0.00", "Mo -3.36 3.86 0.00", "S -1.65 2.82 1.50", "S -1.65 2.82 -1.50", "Mo 0.00 3.81 0.00", "S 1.65 2.81 1.50", "S 1.65 2.81 -1.50", "Mo 3.35 3.85 0.00", "Mo -1.66 -4.83 0.00", "Mo -3.30 -1.90 0.00", "S -1.61 -2.84 1.50", "S -1.61 -2.84 -1.50", "Mo 1.66 -4.83 0.00", "Mo 0.01 -1.84 0.00", "S 1.62 -2.84 1.50", "S 1.62 -2.84 -1.50", "Mo -5.02 0.98 0.00", "S -3.27 0.02 1.50", "S -3.27 0.02 -1.50"], "landing_from_above": ["Na 0.00 0.58 2.73", "Mo 3.34 -1.93 -0.01", "Mo 1.70 0.92 -0.05", "S 3.31 0.00 1.49", "S 3.35 -0.01 -1.53", "Mo 5.05 0.97 -0.01", "Mo -1.70 0.92 -0.05", "Mo -3.37 3.87 0.00", "S -1.65 2.83 1.48", "S -1.66 2.87 -1.50", "Mo 0.00 3.87 -0.01", "S 1.65 2.83 1.48", "S 1.66 2.87 -1.50", "Mo 3.37 3.87 0.00", "Mo -1.67 -4.83 0.01", "Mo -3.34 -1.93 -0.01", "S -1.65 -2.84 1.51", "S -1.64 -2.85 -1.50", "Mo 1.67 -4.83 0.01", "Mo 0.00 -1.88 0.01", "S 1.65 -2.84 1.51", "S 1.64 -2.85 -1.50", "Mo -5.05 0.97 -0.01", "S -3.31 0.00 1.49", "S -3.35 -0.01 -1.53"], "top_of_the_path": ["Na -0.62 0.35 2.26", "Mo 3.43 -1.98 -0.02", "Mo 2.00 1.02 -0.04", "S 3.46 -0.07 1.51", "S 3.49 -0.07 -1.56", "Mo 5.11 0.92 0.00", "Mo -2.53 1.44 -0.30", "Mo -3.30 4.12 -0.01", "S -1.69 3.03 1.43", "S -1.64 3.25 -1.63", "Mo 0.02 3.99 -0.03", "S 1.65 2.92 1.50", "S 1.70 2.96 -1.52", "Mo 3.36 3.90 0.02", "Mo -1.70 -4.86 0.02", "Mo -3.44 -2.01 -0.04", "S -1.71 -2.89 1.50", "S -1.71 -2.95 -1.51", "Mo 1.76 -4.89 0.00", "Mo 0.12 -2.24 -0.02", "S 1.79 -2.96 1.52", "S 1.80 -2.98 -1.55", "Mo -5.22 0.80 -0.01", "S -3.48 -0.05 1.44", "S -3.64 -0.20 -1.65"]}, "run_times": ["relaxation with r²SCAN+rVV10 in our DFT code (3 atoms): 6 s on 8 vCPUs (AMD EPYC).", "starting structures, relaxed by the learned potential PET-MAD-S 1.6 (79 atoms): 60 s on 4 vCPUs (AMD EPYC).", "r²SCAN+rVV10 relaxations in our DFT code, with searches for lower electronic states, 21 runs (79 to 80 atoms): 185 to 1,759 s each on 16 vCPUs (AMD EPYC, Intel Xeon).", "a search for resting places and paths, by the learned potential PET-MAD-S 1.6 (80 atoms): 818 s on 8 vCPUs (Intel Xeon).", "r²SCAN+rVV10 climbing elastic band in our DFT code, with a search for lower electronic states at its top, 5 runs (80 atoms): 617 to 5,657 s each on 16 vCPUs (AMD EPYC, Intel Xeon).", "single points in our DFT code, with searches for lower electronic states, by r²SCAN+rVV10, rev-vdW-DF2, RPBE, 4 runs (1 to 80 atoms): 30 to 4,099 s each on 16 vCPUs (AMD EPYC, Intel Xeon).", "HSE06+rVV10 single point in our DFT code, started from r²SCAN+rVV10's, with searches for lower electronic states, 2 runs (80 atoms): 49 to 63 s each on one H100.", "single points in our DFT code, with searches for lower electronic states, by r²SCAN+rVV10 (79 atoms): 580 s on 16 vCPUs (Intel Xeon).", "HSE06+rVV10 single point in our DFT code, started from r²SCAN+rVV10's, with searches for lower electronic states, 2 runs (1 to 79 atoms): 17 to 69 s each on one H200.", "r²SCAN+rVV10 relaxation of the solid metal in our DFT code (1 atoms): 9 s on 8 vCPUs (AMD EPYC)."]}